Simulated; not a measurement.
{"property": "migration barrier of a dopant or an impurity", "host": "ZrO2", "host_structure": "monoclinic", "guest": "Ar", "defect": "interstitial Ar", "charge": 0, "unpaired_electrons": 0, "choice_of_charge": "Only this charge was tried. It needn't be the stable one at a given Fermi level.", "definition": "The highest point of the lowest path that was found on which the guest can travel without end in at least one direction, counted from the defect's lowest form (a form is a relaxed local minimum), at a fixed charge and spin. As for diffusion in equilibrium, the path needn't pass through that form, though a guest that starts there has to get out of it first. The guest may take a host atom's site while that atom stays beside it (within 3.3 Å for the lowest form, unless the path has a lower one, and about 4.7 Å on the way, or 0.3 Å more in the larger cell). It leaves out the energy to form the defect, and any trapping at others.", "method": "Plane-wave PAW DFT in our DFT code, on the host's r²SCAN lattice, with the supercell fixed and all atoms free. Forms were relaxed from many starts and joined by climbing-image elastic bands, in r²SCAN at 420 eV, in 96 sites with one mean-value k-point. The search then went on from its low forms and hops in 240 sites with the Γ point. In all it took 142 relaxations and 105 bands in r²SCAN. r²SCAN's barrier is from single points on the deciding structures, at 520 eV with one mean-value k-point. HSE06's adds to each of those the change from r²SCAN to HSE06 in the 96-site cell, where both relaxed the forms and the bands. HSE06 had no search of its own. The barrier has no spin polarisation. Single points at 420 eV, with the searches' k-points, then tested the lowest form and the highest saddle against r²SCAN's triplet and, if that lay under 2.5 eV above, against a start with opposite spins. Warnings about magnetism can come from those. There is no zero-point, thermal, spin–orbit or added dispersion term.", "known_errors": "Against measured barriers of interstitials, r²SCAN missed 13 in covalent semiconductors, mostly silicon, by 0.11 eV on average (at worst 0.75 too low); 5 of H, Li and He in TiO₂, SnO₂ and In₂O₃ by 0.42 eV on average (at worst 1.15 too low); and 10 loosely measured ones, most in nitrides, by 0.43 eV on average (at worst 1.15 too low). HSE06 did about as well. None was of a halogen or in HfO₂, ZrO₂ or Al₂O₃, and a measured barrier can include trapping or be along a harder direction. The search can miss a lower form or path. A second one, with other random starts and twice the effort, moved 3 of 97 barriers by over 0.1 eV. VASP, on the same structures, came within 0.02 eV of 18 r²SCAN barriers of closed-shell defects in hosts with a gap, on average, and 0.11 at worst.", "migration_barrier_eV": {"r2SCAN": 2.34, "HSE06": 2.25}, "r2SCAN_barrier_is_for_travel": "within the (1 0 0) plane", "directions": {"about": "These are r²SCAN's as relaxed, and those by extent count from form A. Directions and planes are in the conventional cell, and stand for their equivalents, which together may span more dimensions than one path does. All but the lowest had a lighter search, and so are upper bounds.", "r2SCAN_barriers_by_extent_of_travel_eV": {"within the (1 0 0) plane": 2.34, "in all three dimensions": 2.53}}, "path": {"about": "Structures and energies here are r²SCAN's as relaxed, before the final single points, and energies count from form A. A letter stands for all of a form's copies by symmetry, and a hop may be taken either way. Up to five of the lowest forms are listed, with those on the path. Other atoms than those named may lie well off their sites.", "forms": {"A": {"r2SCAN_energy_eV": 0.0, "is": "Ar between the sites. Nearest to the guest are 7 O at 2.37 to 2.72 Å and 3 Zr at 2.53 to 2.68 Å."}, "B": {"r2SCAN_energy_eV": 0.16, "is": "Ar between the sites. Nearest to the guest are 5 O at 2.40 to 2.61 Å, 4 Zr at 2.50 to 2.85 Å and at least 3 O at 2.93 to 2.98 Å."}, "C": {"r2SCAN_energy_eV": 0.65, "is": "Ar 0.9 Å from a site of O, with a displaced O atom 2.8 Å from it. Nearest to the guest are 9 O at 2.50 to 3.00 Å, 2 Zr at 2.54 to 2.59 Å, 1 Zr at 2.80 Å and 1 Zr at 3.02 Å."}, "D": {"r2SCAN_energy_eV": 1.61, "is": "Ar between the sites, with a displaced Zr atom 2.5 Å from it. Nearest to the guest are 5 O at 2.40 to 2.60 Å, 1 Zr at 2.48 Å, 1 Zr at 2.78 Å and 1 O at 2.98 Å."}, "E": {"r2SCAN_energy_eV": 1.71, "is": "Ar between the sites. Nearest to the guest are 6 O at 2.42 to 2.68 Å, 3 Zr at 2.61 to 2.71 Å and 1 Zr at 3.01 Å."}}, "hops": [{"hop": 1, "between": ["A", "A"], "largest_moves": "Ar by 3.7 Å", "r2SCAN_energies_along_it_eV": [0.0, 0.44, 1.44, 2.09, 2.34, 1.81, 0.98, 0.26, 0.0], "is_the_highest": true}], "a_sequence_of_hops_that_repeats": [1], "at_the_highest_saddle": "Nearest to the guest are 7 O at 2.36 to 2.81 Å, 2 Zr at 2.39 to 2.45 Å and 1 Zr at 2.74 Å."}, "r2SCAN_as_relaxed_by_sites_in_the_supercell_eV": {"96": 2.23, "240": 2.35, "96, for the larger cell's form and saddle": 2.37}, "structures": {"about": "The cells are the host's r²SCAN ones. The atoms are those within 4.5 Å of the guest, in Å from it, as r²SCAN relaxed them. The saddle needn't lie beside the lowest form.", "space_group": "P2_1/c (14)", "conventional_cell_ang": [[5.154, 0.0, 0.0], [0.0, 5.226, 0.0], [-0.872, 0.0, 5.259]], "supercell_ang": [[-3.41, 10.451, -10.518], [3.41, 10.451, 10.518], [14.59, 0.0, 5.259]], "lowest_form": ["Ar 0.00 0.00 0.00", "O 0.76 1.46 -1.71", "O 1.23 -2.01 -0.43", "O -1.97 -1.27 0.72", "O -0.09 1.98 1.54", "Zr -1.25 0.27 2.18", "Zr 2.33 -0.15 -1.11", "O 0.53 -0.87 2.39", "Zr -0.71 2.52 -0.59", "O -2.33 1.33 0.44", "O -1.38 -1.31 -1.94", "Zr -0.69 -2.86 -0.59", "O 2.81 1.33 0.39", "O -1.83 1.37 -2.19", "Zr -3.01 -0.20 -0.96", "Zr -0.26 0.36 -3.24", "O 1.41 -0.83 -2.86", "Zr 1.76 -2.38 1.61", "O 3.35 -1.19 0.62", "O 0.00 -3.43 1.35", "Zr 1.71 2.91 1.68", "O 0.95 3.65 -0.18", "O 2.39 1.38 3.05", "O -0.45 0.87 4.04", "O -2.29 -1.29 3.33", "O 3.38 1.35 -2.25", "O -2.79 1.40 3.09", "Zr 1.31 -0.20 4.26", "Zr 3.97 0.27 2.05", "O -1.85 4.04 0.64", "O 3.81 -1.30 -2.01"], "highest_saddle": ["Ar 0.00 0.00 0.00", "O -2.02 -1.21 0.21", "Zr 0.54 1.51 -1.77", "O 1.73 -0.78 1.45", "Zr -0.21 -2.08 1.28", "O 1.31 2.12 0.27", "O 2.22 0.30 -1.33", "O -1.09 2.36 -0.62", "Zr -2.54 0.72 0.74", "O -1.22 -0.32 2.45", "O -0.34 -0.20 -2.78", "Zr 2.88 0.82 0.70", "Zr -2.00 -1.48 -1.83", "O -3.02 0.32 -1.33", "O -1.14 -3.13 -0.55", "O -1.64 2.24 2.06", "O 1.51 -2.42 -2.13", "Zr -0.07 3.39 1.09", "O 1.10 -3.40 0.48", "Zr -0.54 1.22 3.76", "Zr 3.27 -1.37 -1.91", "O 0.64 -2.53 3.10", "O 0.70 2.68 2.99", "O -0.73 2.37 -3.25", "O 1.61 2.98 -2.33", "O -1.73 -3.07 2.22", "O -3.82 -0.44 1.74", "O 1.18 0.11 4.07", "Zr 2.40 -1.37 3.33", "Zr 0.39 -4.04 -1.52", "O -0.80 -2.94 -3.12", "O 4.42 -0.32 -0.26"]}, "warnings_in_any_run_including_those_set_aside": {"cutoff_below_recommended": "The cutoff of 420 eV is below the recommended 510 eV.", "changed_orbitals": "An atom's p, d or f electrons moved to other orbitals or atoms between two SCF runs.", "neb_end_point": "The last end point is at least 0.111 eV higher than another geometry on the same side of the energy maximum, so the barrier from this end point is underestimated.", "lost_moment": "An atom or the cell lost its initial magnetic moment."}, "run_times": ["a first look at one charge, with several r²SCAN relaxations side by side, in our DFT code (97 atoms): 295 s on 16 vCPUs (AMD EPYC).", "a stretch of the search, which is many r²SCAN relaxations and elastic bands, in our DFT code, 4 runs (97 to 241 atoms): 205 to 6,355 s each on 16 vCPUs (AMD EPYC).", "r²SCAN single point, in our DFT code, 2 runs (97 atoms): 31 to 42 s each on 16 vCPUs (AMD EPYC).", "r²SCAN single point, at the higher cutoff and on the finer mesh, in our DFT code, 5 runs (241 atoms): 58 to 84 s each on 16 vCPUs (AMD EPYC).", "relaxations in r²SCAN and then in HSE06, in our DFT code, 2 runs (97 atoms): 109 to 114 s each on 16 vCPUs (AMD EPYC).", "elastic bands in r²SCAN and then in HSE06, with their ends' relaxations, in our DFT code, 3 runs (97 atoms): 602 to 657 s each on 16 vCPUs (AMD EPYC).", "HSE06 single point, in our DFT code (97 atoms): 97 s on 16 vCPUs (AMD EPYC).", "r²SCAN single points that test a closed shell against spin-polarised states, in our DFT code, 3 runs (97 to 241 atoms): 75 to 188 s each on 16 vCPUs (AMD EPYC)."]}